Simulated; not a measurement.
{"formula": "Sr2Cu2ZrSe5", "space_group": "C2/m", "property": "band gap", "method": {"name": "HSE06, without phonons or spin–orbit coupling, but for the values that name the coupling", "program": "dft", "known_error": "In our tests on nine compounds of Cu with an early transition metal, HSE06 was usually too wide, by 0.3 eV on average, and in two such oxides of Ag it was within 0.25."}, "notes": ["The change that spin–orbit coupling makes to the gap is from HSE06 made self-consistent with it.", "Coordinates of k are in the reciprocal axes of the conventional cell."], "structure": {"cell": {"a": 13.59, "b": 4.043, "c": 9.511, "beta": 116.08}, "sites": [["Sr", "4i", 0.1717, 0, 0.7013], ["Cu", "4i", 0.4467, 0, 0.7157], ["Zr", "2a", 0, 0, 0], ["Se", "2d", 0, 0.5, 0.5], ["Se", "4i", 0.1555, 0, 0.3023], ["Se", "4i", 0.3809, 0, 0.0545]], "relaxed_in": "r²SCAN", "starting_structure": "a calculated one, made by putting other elements into a structure from the Materials Project or the Crystallography Open Database and relaxing it with the learned potential PET-OMat"}, "values": {"band_gap_eV": 0.66, "gap_type": "indirect", "valence_top_at": "Γ", "conduction_bottom_at": "zone-boundary point k = (1, 0, 0)", "least_direct_gap_eV": 0.88, "least_direct_gap_at": "zone-boundary point k = (1, 0, 0)", "band_gap_with_spin_orbit_eV": 0.56, "least_direct_gap_with_spin_orbit_eV": 0.8}, "ground_state": {"method": "r²SCAN", "program": "dft", "energy_above_hull_meV_per_atom": 7, "band_gap_eV": 0.16, "magnetic_order": "none"}, "run_times": {"this_property": ["HSE06 single point with band energies, 4 runs (10 atoms): from 25 s (36 k-points, bands at 6 k-points) to 2.5 min (81 k-points, bands at 5 k-points) on 16 vCPUs (AMD EPYC), summing to 3.8 min.", "HSE06 single point, 2 runs (10 atoms): 41 s (36 k-points) and 1.8 min (81 k-points) on 16 vCPUs (AMD EPYC).", "r²SCAN+SOC single point with band energies (10 atoms, 54 k-points, with a search for the band edges over many further k-points): 17 s on 16 vCPUs (AMD EPYC).", "HSE06+SOC single point (10 atoms, 36 k-points): 2.2 min on 16 vCPUs (AMD EPYC).", "HSE06+SOC single point with band energies (10 atoms, 36 k-points, bands at 5 k-points): 2.4 min on 32 vCPUs (AMD EPYC).", "Together these used 3.6 vCPU-hours."]}}